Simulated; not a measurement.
{"formula": "Ni5Cu2Zn", "space_group": "I4/mmm", "property": "magnetocrystalline anisotropy and orbital moments", "method": {"name": "r²SCAN with spin–orbit coupling, in the projected form, by second variation, summed by tetrahedra, without the spins' canting", "program": "dft", "known_error": "On 20 ferromagnetic metals in our tests, given their measured structures and orders, it had the measured easy direction for 16 and the anisotropy constant within a factor of two for 10, but another order can reverse its sign. r²SCAN has no unique form for spins that can tilt. On 60 random magnets with small cells, in the DFT code but with smearing, older PAW data and coarser k-meshes, the spin–orbit part in its multicollinear form, which we trust less, differed from the projected form's by a median of 21%, and had the other sign for 6."}, "notes": ["These values belong to the calculated collinear order, which may well not be the real one, and another order would have others.", "The anisotropy is for 0 K, and includes the dipolar energy. We haven't tested the orbital moments against measurements.", "An element's sites are numbered as they come in the structure.", "The remaining notes are on the crystal's structure and ground state.", "r²SCAN can give a metal moments that are too large, or that the real one lacks, and can choose the wrong order."], "caution": "The crystal's structure or ground state is in some doubt; see the notes after the results.", "values": {"anisotropy_constant_MJ_per_m3": -0.19, "anisotropy_energy_meV_per_magnetic_atom": -0.021, "easy_plane_at_right_angles_to": "c", "direction_is_clear_of_the_k_point_error": true, "field_that_turns_it_out_of_the_plane_T": 1.6, "spin_magnetisation_T": 0.3, "orbital_moments_μB": {"spins along c": {"Ni1": 0.043, "Ni2": 0.029, "Cu": 0.003}, "spins along a": {"Ni1": 0.037, "Ni2": 0.033, "Cu": 0.001}}}, "structure": {"cell": {"a": 3.541, "c": 13.978}, "sites": [["Ni", "2a", 0, 0, 0], ["Ni", "8g", 0, 0.5, 0.1243], ["Cu", "4e", 0, 0, 0.2501], ["Zn", "2b", 0, 0, 0.5]], "relaxed_in": "r²SCAN", "starting_structure": "a calculated one from the Alexandria database"}, "ground_state": {"method": "r²SCAN", "program": "dft", "energy_above_hull_meV_per_atom": 38, "magnetic_order": "ferromagnetic", "kind_of_order_is_decided_in_this_method": false}, "notes_on_the_results": {"notes": ["Spin–orbit coupling is added to the collinear state by second variation. In r²SCAN the spin moments within atomic spheres are Ni1 0.65, Ni2 0.46 μB.", "The spins lie in the plane at right angles to c. Along c they cost 0.0208 meV per magnetic atom more, so K = −0.190 MJ/m³, to within about 0.060 from the k-points and how they are summed.", "In meV per magnetic atom, the energy along a less that along c is made of −0.0277 from spin–orbit coupling in second variation with smearing, +0.0074 from removing the smearing and −0.0006 from the dipolar fields between the atoms (without a sample's shape). Half the change in each element's spin–orbit energy is Ni −0.0468, Cu +0.0192, Zn +0.0002. That splits what two elements cause together equally between them, and would add up to the first part if second order were exact.", "Orbital moments are means over a site's atoms, projected on orthogonalised (Löwdin) atomic orbitals, in second variation, and positive where parallel to the atom's spin.", "As a magnet it has no easy axis, and so no magnetic hardness.", "The dipolar part is summed over the spin density of the run without spin–orbit coupling. It leaves out each atom's field on itself, taking an atom to be all the points that lie nearest to it.", "In its projected form, r²SCAN sees the spin density only along the direction that is being tested, so a tilt of the spins away from that direction has no exchange field. Symmetry lets the spins cant when they lie along some of these directions. The projected form leaves out the energy of that canting, which can exceed the whole anisotropy, and reverse its sign.", "The finest k-mesh has 4,096 points. The directions' energies are summed on it by tetrahedra, which have no smearing but converge more slowly with the k-mesh. The density, the spin and orbital moments and the elements' shares have a Gaussian smearing of 0.1 eV. The PAW data and the cutoff, of 528 eV, are the defaults of the DFT code.", "The remaining notes are on the crystal's structure and ground state.", "The magnetic order is undecided, since the lowest states are too close to rank with confidence."]}, "run_times": {"this_property": ["r²SCAN single point (8 atoms, 512 k-points, spin-polarised): 26 s on 4 vCPUs (Intel Xeon).", "NumPy and SciPy, dipolar sum over the spin density: 4 s on 4 vCPUs (Intel Xeon).", "r²SCAN single point with force-theorem magnetic anisotropy, continued from the converged state, 2 runs (8 atoms, 512 k-points, spin-polarised): 81 s and 3.6 min (4,096-point k-mesh for the non-self-consistent bands) on 4 vCPUs (Intel Xeon).", "Together these used 22 vCPU-minutes."]}}